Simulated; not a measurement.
{"formula": "La3Ir2", "space_group": "R-3", "property": "surface energy and work function", "of": {"face": "(1 1 -2 6)", "termination": "La3Ir, with La3Ir4 at 0.46 Å beneath it as cut"}, "method": {"name": "r²SCAN on a slab", "program": "dft", "known_error": "In our r²SCAN tests, work functions were 0.2 eV too low on average and up to 0.7 (37 faces of 16 crystals), and five elements' mean surface energies within 21% of measurement; compounds' are untested."}, "notes": ["The slab was started in the crystal's magnetic order, and no other was tried at the face.", "The surface stress is rough: in our test on one face of a metal, it went from 0.8 to 1.9 N/m with the mesh and the thickness.", "The cut breaks 15.8 La–Ir (2.92 to 3.28 Å), 15.8 La–La (3.45 to 4.01 Å) and 1.2 Ir–Ir (3.16 Å) bonds per nm², for the two new faces together.", "The slab is bare and stoichiometric. A learned potential (PET-OMat) chose its cut and starting positions, from which r²SCAN relaxed it. A reconstruction may have been missed, and no other thickness was tried.", "The values leave out spin–orbit coupling."], "caution": "Some of these results are doubtful; see the notes after them.", "values": {"surface_energy_J_per_m2": 0.9, "work_function_eV": 2.62, "tensile_surface_stress_averaged_over_directions_N_per_m": 0.7, "outer_atoms_move_out_from_slab_middle_A": {"La": {"least": -0.13, "greatest": 0.52}, "Ir": -0.79}}, "structure": {"cell": {"a": 8.914, "c": 17.447}, "sites": [["La", "3a", 0, 0, 0], ["La", "6c", 0, 0, 0.1977], ["La", "18f", 0.0127, 0.2661, 0.5931], ["Ir", "18f", 0.0168, 0.6162, 0.5717]], "relaxed_in": "r²SCAN", "starting_structure": "a calculated one from the Materials Project", "slab": {"atoms": 75, "thickness_A": 12.2, "surface_cell": {"a": 11.82, "b": 14.81, "gamma": 69.8}}}, "ground_state": {"method": "r²SCAN", "program": "dft", "energy_above_hull_meV_per_atom": 10, "magnetic_order": "none"}, "notes_on_the_results": {"notes": ["Relaxing forms new La–Ir bonds of 2.97 Å in place of severed ones.", "It moves Ir atoms by up to 1.9 Å, so the values are of a face that has rearranged, and may no longer end as it was cut."]}, "run_times": {"this_property": ["The learned potential PET-OMat, first guess at the structure, which DFT may not use (15 atoms): 9 s on 4 vCPUs (AMD EPYC).", "The learned potential PET-OMat, screening and relaxations of candidate slabs, 3 runs (at most 96 atoms): from 44 s (1 face) to 4.8 min (15 faces) on 16 vCPUs, summing to 6.4 min.", "r²SCAN relaxation in a fixed cell, 3 runs (spin-polarised, cell with vacuum): from 2.5 min (30 atoms, 25 k-points, 6 steps) to 24 min (60 atoms, 15 k-points, 7 steps) on 16 vCPUs (AMD EPYC), summing to 31 min.", "r²SCAN relaxation in a fixed cell (75 atoms, 12 k-points, spin-polarised, cell with vacuum, 7 steps): 11 min on 32 vCPUs (AMD EPYC).", "r²SCAN single point, 10 runs: from 47 s (30 atoms, 49 k-points, cell with vacuum) to 21 min (75 atoms, 20 k-points, spin-polarised, cell with vacuum) on 16 vCPUs (AMD EPYC), summing to 65 min.", "Together these used 33 vCPU-hours.", "These runs were for 4 cuts of its faces together."]}}